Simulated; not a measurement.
{"formula": "NbMo7", "space_group": "P4/mmm", "property": "surface energy and work function", "of": {"face": "(1 0 1)", "terminations": ["half a plane of Mo, with NbMo at 0.91 Å beneath it as cut", "half a plane of Mo, with 2 Mo at 0.90 Å and 2 Mo at 1.82 Å beneath it as cut"]}, "method": {"name": "r²SCAN on a slab", "program": "dft", "known_error": "In our r²SCAN tests, work functions were 0.2 eV too low on average and up to 0.7 (37 faces of 16 crystals), and five elements' mean surface energies within 21% of measurement; compounds' are untested."}, "notes": ["The surface stress is rough: in our test on one face of a metal, it went from 0.8 to 1.9 N/m with the mesh and the thickness.", "The cut leaves half of one plane on each side, and a face that ends in a whole plane can have very different values.", "The cut breaks 48.9 Mo–Mo (2.73 to 3.20 Å) and 20.1 Nb–Mo (2.75 to 3.17 Å) bonds per nm², for the two new faces together.", "The slab's two sides differ, so its energy and stress are their means, and any pair of numbers is in the order of the terminations.", "The slab is bare and stoichiometric. A learned potential (PET-OMat) chose its cut and starting positions, from which r²SCAN relaxed it, with its middle held. A reconstruction may have been missed, and no other thickness was tried."], "values": {"mean_surface_energy_J_per_m2": 3.26, "work_function_eV": [3.77, 3.91], "mean_tensile_surface_stress_averaged_over_directions_N_per_m": 1.9, "outer_atoms_move_out_from_slab_middle_A": [{"Mo": -0.32}, {"Mo": -0.33}]}, "structure": {"cell": {"a": 4.479, "c": 6.34}, "sites": [["Nb", "1a", 0, 0, 0], ["Mo", "1b", 0, 0, 0.5], ["Mo", "1c", 0.5, 0.5, 0], ["Mo", "1d", 0.5, 0.5, 0.5], ["Mo", "4i", 0, 0.5, 0.2526]], "relaxed_in": "r²SCAN", "starting_structure": "a calculated one from the Open Quantum Materials Database", "slab": {"atoms": 24, "thickness_A": 11.0, "surface_cell": {"a": 4.48, "b": 7.76, "gamma": 90.0}}}, "ground_state": {"method": "r²SCAN", "program": "dft", "energy_above_hull_meV_per_atom": 0, "magnetic_order": "none"}, "notes_on_the_results": {"notes": ["Another cut of this face gives 3.23 J/m², as the mean of its two sides.", "Another cut of this face gives 3.3 J/m²."]}, "run_times": {"this_property": ["The learned potential PET-OMat, first guess at the structure, which DFT may not use (8 atoms): 8 s on 4 vCPUs (AMD EPYC).", "The learned potential PET-OMat, screening and relaxations of candidate slabs, 3 runs (at most 112 atoms): from 32 s (1 face) to 2.3 min (13 faces) on 16 vCPUs (AMD EPYC), summing to 3.5 min.", "r²SCAN relaxation in a fixed cell, 6 runs (cell with vacuum): from 32 s (16 atoms, 81 k-points, 4 steps) to 3.0 min (48 atoms, 25 k-points, 6 steps) on 16 vCPUs (Intel Xeon), summing to 7.7 min.", "r²SCAN single point, 7 runs: from 42 s (16 atoms, 1,001 k-points) to 4.2 min (48 atoms, 49 k-points, cell with vacuum) on 16 vCPUs (Intel Xeon), summing to 11 min.", "r²SCAN single point, 4 runs: from 31 s (8 atoms, 1,859 k-points) to 66 s (8 atoms, 1,638 k-points) on 4 vCPUs (Intel Xeon), summing to 3.4 min.", "Together these used 6.2 vCPU-hours.", "These runs were for 6 cuts of its faces together."]}}